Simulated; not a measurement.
{"material": "amorphous La₆₀Ti₃₅Si₅ oxide", "nominal_atomic_percent": {"La": 22.22, "O": 62.96, "Si": 1.85, "Ti": 12.96}, "how_its_cells_were_made": "The learned potential PET-MAD-S 1.6 cooled 6 melts of about 99 atoms (starting temperature 3500 to 4200 K) at 81 to 230 K/ps, with its pressure corrected to DFT's, to 45% of their starting temperature, and then to 300 K in a few ps. VASP, in r²SCAN+rVV10 without spin, then relaxed each glass's atoms and volume at 0 K. Springs kept the hot anions from pairing. So fast a quench leaves more disorder than a real glass has, and the composition may really crystallise or unmix.", "cell": "Number 5 of 6. One cell's values scatter about the glass's.", "atoms_in_the_cell": {"La": 22, "O": 61, "Si": 1, "Ti": 13}, "structure": {"method": "A learned potential's quench, last relaxed in r²SCAN+rVV10 by our DFT code.", "cubic_cell_side_angstrom": 11.293, "positions_angstrom": {"La": [[7.6, 3.16, 7.18], [1.61, 7.62, 11.1], [2.19, 2.29, 11.06], [4.54, 8.68, 6.89], [5.12, 8.55, 10.99], [7.33, 6.43, 9.28], [10.72, 5.11, 9.01], [6.78, 10.85, 4.75], [10.89, 0.98, 8.37], [1.54, 10.41, 5.3], [3.6, 7.74, 3.33], [10.34, 1.3, 1.75], [2.42, 3.15, 3.67], [10.24, 8.47, 2.56], [7.1, 2.93, 3.56], [1.13, 6.41, 5.64], [7.25, 10.54, 8.63], [7.09, 11.26, 1.22], [4.86, 4.86, 5.42], [8.68, 6.38, 5.61], [4.76, 4.94, 1.19], [4.37, 1.32, 6.88]], "O": [[5.53, 8.63, 4.61], [0.06, 7.0, 7.76], [9.62, 7.47, 9.69], [10.63, 7.87, 4.86], [9.16, 2.63, 5.34], [9.28, 10.3, 1.01], [8.47, 0.88, 3.37], [9.13, 4.93, 11.11], [1.79, 0.7, 9.21], [2.55, 8.31, 5.47], [3.33, 7.61, 9.02], [8.35, 1.88, 0.51], [0.58, 4.58, 3.34], [0.09, 0.99, 6.15], [5.1, 6.44, 7.28], [2.69, 3.1, 6.2], [9.15, 4.23, 2.94], [8.39, 6.89, 2.66], [9.56, 10.31, 9.26], [4.82, 5.36, 9.96], [8.57, 5.31, 7.74], [11.17, 0.53, 10.96], [0.31, 9.23, 0.81], [6.91, 6.58, 0.35], [8.88, 8.39, 7.1], [3.25, 2.95, 8.82], [10.5, 4.99, 5.6], [6.28, 9.01, 1.94], [3.22, 0.82, 4.63], [4.75, 3.6, 3.36], [5.42, 0.39, 2.83], [11.1, 9.71, 6.88], [2.56, 1.37, 1.93], [4.52, 2.84, 11.11], [0.64, 9.31, 9.44], [0.73, 3.22, 8.2], [7.0, 4.16, 1.43], [10.61, 10.5, 4.2], [2.75, 9.95, 3.07], [6.25, 8.47, 8.86], [2.38, 5.21, 7.67], [9.35, 2.73, 9.16], [6.23, 1.85, 5.57], [6.26, 10.53, 10.66], [7.16, 4.65, 5.28], [3.2, 9.89, 10.55], [2.47, 4.26, 1.44], [5.67, 6.44, 3.17], [6.97, 3.84, 9.73], [5.29, 3.77, 7.55], [0.36, 6.67, 1.7], [8.82, 11.15, 6.13], [8.18, 8.85, 4.37], [2.98, 10.42, 7.41], [11.16, 2.08, 3.78], [5.93, 1.55, 8.77], [0.07, 3.19, 0.79], [2.96, 5.71, 4.38], [5.78, 10.63, 6.81], [3.62, 7.21, 1.0], [0.99, 5.37, 10.73]], "Si": [[2.23, 3.56, 7.69]], "Ti": [[9.73, 9.42, 5.69], [9.97, 0.99, 4.99], [6.77, 7.91, 3.25], [3.58, 0.24, 2.94], [10.39, 3.82, 4.16], [10.52, 10.17, 10.93], [0.74, 4.86, 1.31], [8.42, 3.25, 10.65], [10.4, 8.43, 8.37], [5.2, 3.12, 9.42], [2.24, 10.27, 9.12], [3.9, 5.98, 8.56], [8.08, 5.57, 1.31]]}}, "density": {"method": "The volume that VASP's r²SCAN+rVV10 gave after the learned potential's quench.", "known_error": "It was 4% from the measured density (root mean square) in 45 oxide glasses and dense films.", "g_per_cm3": 5.4}, "thermal_conductivity": {"method": "Calculated by the harmonic theory of Allen and Feldman, in r²SCAN+rVV10 without spin, by our plane-wave PAW DFT code. That relaxed the cell's atoms again at its volume, to 0.003 eV/Å, and found its force constants by perturbation theory, at 500 eV and Γ. They were interpolated to 4×4×4 wavevectors, with the long-ranged forces of the Born charges. A mode's diffusivity sums its couplings to the others by the heat flux, and we gave that sum's delta function a Gaussian's standard deviation of 1 meV, which is four spacings of the lower half of the modes. The modes have Bose–Einstein statistics, and the structure is frozen at every temperature. Anharmonicity, the long free paths of sound waves, any electrons' heat and a film's interfaces are left out.", "known_error": "It usually reads low, and it failed its check on films. For about 55 bulk oxide glasses at room temperature, it gave a median 0.8 of the measured value, and 0.65 to 1.1 for eight in ten. About a quarter of those were measured as diffusivities, which we multiplied by our own heat capacities. For 19 oxide and nitride films the median was 0.8 too, but that range was 0.5 to 1.6, and it predicted the changes between one laboratory's films no better than assuming none. In–Zn and In–Ga–Zn oxides read 0.45 to 0.75, and no oxide of Hf or Zr could be checked. Other temperatures are nearly unchecked, and the cold values can be much lower still, as Si₃N₄'s was at 100 K.", "at_300_k_w_per_m_k": 0.752, "along_x_y_and_z_at_300_k_w_per_m_k": [0.722, 0.81, 0.725], "by_temperature_w_per_m_k": {"100 K": 0.405, "150 K": 0.542, "200 K": 0.638, "250 K": 0.705, "300 K": 0.752, "400 K": 0.81, "500 K": 0.842, "600 K": 0.861}}, "dielectric_response": {"method": "Perturbation theory in r²SCAN+rVV10 by our DFT code, on a shifted 2×2×2 mesh, with the ions' part from the harmonic modes at Γ. One soft mode can dominate that part in a cell.", "known_error": "These weren't themselves checked against measurements. In 356 oxide cells both constants were a median 2% above those of a method in VASP, whose static constant erred by about 25% against measured oxides. That one was 1.6 to 1.8 times too high for five of nine films with much La or Zr, and only 0.4 to 0.6 of the four highest measured constants, those of Nb₂O₅, SrTa₂O₆, LaLuO₃ and a bismuth borate.", "electronic_dielectric_constant": 4.31, "static_dielectric_constant": 23.5, "mean_born_charges_e": {"La": 4.21, "O": -2.5, "Si": 3.41, "Ti": 4.34}}, "notes_on_the_results": {"remarks": ["1 of the 6 melts showed Bragg peaks at first, and ended amorphous only when cooled again, faster."]}, "run_times": ["r²SCAN+rVV10 relaxation, perturbation theory with a field and Allen–Feldman sums in our DFT code (97 atoms): 552 s on 16 vCPUs (AMD EPYC)."]}